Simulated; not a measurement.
{"formula": "Na2CaCeTe4", "space_group": "P2/m", "property": "relaxed structure and formation energy", "method": {"name": "r²SCAN+rVV10", "program": "dft", "known_error": "On compounds with a large volume per atom in our tests, it missed measured formation enthalpies by 0.06 eV per atom and volumes by 1.7% on average. Its competing phases and elements may have used any of our builds. Put on one zero, their energies agreed within 0.13 meV per atom in nine of ten, but about one magnetic run in fifty ended in another state."}, "notes": ["A learned potential took the relaxation's first steps, and DFT finished it. No distortion of lower symmetry was looked for, except any that an order of spins or orbitals brings, so the crystal may be unstable against one.", "The values with spin–orbit coupling rest on a further run, with no atom moved. All the others leave it out.", "The hull is built from a list of measured and predicted phases of these elements, in the same method. Most of those were relaxed by a learned potential and then loosely by DFT, which in a few left the potential's cell as it was.", "A label such as Na1 counts that element's sites, in the structure's order.", "The formation energy is relative to bcc Na, fcc Ca, fcc Ce and trigonal Te.", "Our list of phases has no other structure of this formula, so none was compared.", "r²SCAN leaves the 4f electron of trivalent Ce at the Fermi level, which can make an insulator a metal. A partly filled 4f shell has several states in r²SCAN, and a calculation can end in one that is up to 0.1 eV per atom above the lowest.", "Without spin–orbit coupling, a narrow gap in r²SCAN+rVV10 of a compound of Sb, Te, Hg or Tl can be too wide as well as too narrow.", "With spin–orbit coupling a gap in r²SCAN+rVV10 is usually too narrow, so it needn't be nearer the real one than the gap without."], "caution": "Some of these results are doubtful; see the notes after them.", "structure": {"cell": {"a": 7.72, "b": 4.513, "c": 7.79, "beta": 109.2}, "sites": [["Na", "1a", 0, 0, 0], ["Na", "1e", 0.5, 0.5, 0], ["Ca", "1f", 0, 0.5, 0.5], ["Ce", "1g", 0.5, 0, 0.5], ["Te", "2m", 0.2547, 0, 0.7376], ["Te", "2n", 0.2608, 0.5, 0.2621]], "relaxed_in": "r²SCAN+rVV10", "before_relaxation": {"source": "a calculated one from the Alexandria database", "space_group": "P2/m", "cell": {"a": 7.785, "b": 4.55, "c": 7.901, "beta": 109.04}, "sites": [["Na", "1a", 0, 0, 0], ["Na", "1e", 0.5, 0.5, 0], ["Ca", "1f", 0, 0.5, 0.5], ["Ce", "1g", 0.5, 0, 0.5], ["Te", "2m", 0.2542, 0, 0.735], ["Te", "2n", 0.263, 0.5, 0.2657]]}}, "values": {"formation_energy_eV_per_atom": -1.446, "energy_above_hull_meV_per_atom": 33, "cohesive_energy_eV_per_atom": 3.8, "band_gap_eV": 0.63, "gap_is_direct": true, "least_direct_gap_eV": 0.63, "density_g_per_cm3": 4.77, "volume_Å3_per_atom": 32.04, "magnetic_order": "none", "formation_energy_with_spin_orbit_eV_per_atom": -1.447, "band_gap_with_spin_orbit_eV": 0.41, "least_direct_gap_with_spin_orbit_eV": 0.49, "dimensions_of_bonding": 3, "is_polar": false, "nearest_neighbours_Å": {"Ce–Te": 3.05, "Ca–Te": 3.15, "Na–Te": 3.17}, "neighbours": {"Na1": "6 Te (4 at 3.26 and 2 at 3.27 Å) [NaTe₆ octahedron]", "Na2": "6 Te (2 at 3.17 and 4 at 3.21 Å) [NaTe₆ octahedron, angles 86 to 94°]", "Ca": "6 Te (2 at 3.15 and 4 at 3.16 Å) [CaTe₆ octahedron]", "Ce": "6 Te (2 at 3.05 and 4 at 3.11 Å) [CeTe₆ octahedron]", "Te1": "1 Ce at 3.05 Å, 2 Ca at 3.16 Å and 3 Na (2 at 3.21 and 1 at 3.27 Å)", "Te2": "2 Ce at 3.11 Å, 1 Ca at 3.15 Å and 3 Na (1 at 3.17 and 2 at 3.26 Å)"}, "lowest_mixture_of_other_formulas": [{"formula": "NaCeTe2", "space_group": "Fd-3m", "share_of_atoms": 0.5, "formation_energy_eV_per_atom": -1.569, "structure_is_by_analogy": true}, {"formula": "CaTe", "space_group": "Fm-3m", "share_of_atoms": 0.25, "formation_energy_eV_per_atom": -1.927, "structure_is_from": "the Materials Project"}, {"formula": "Na2Te", "space_group": "Fm-3m", "share_of_atoms": 0.15, "formation_energy_eV_per_atom": -1.104, "structure_is_from": "the Materials Project"}, {"formula": "NaTe3", "space_group": "P-3c1", "share_of_atoms": 0.1, "formation_energy_eV_per_atom": -0.471, "structure_is_from": "the Materials Project"}], "energy_above_that_mixture_meV_per_atom": 33}, "notes_on_the_results": {"notes": ["With a gap as narrow as this crystal's, r²SCAN+rVV10 can put the wrong valley lowest, as it does in Ge.", "Through its 6 Te, Na1 shares edges with 6 Na, 4 Ca and 2 Ce, and corners with 6 Ce. Through its 6 Te, Na2 shares edges with 6 Na, 2 Ca and 4 Ce, and corners with 6 Ca. Through its 6 Te, Ca shares edges with 6 Na, 2 Ca and 4 Ce, and corners with 6 Na. Through its 6 Te, Ce shares edges with 6 Na, 4 Ca and 2 Ce, and corners with 6 Na.", "No moments survive from a start with parallel spins.", "The band gap is direct, at a point near k = (0.25, 0, −0.13). The conduction bands are as low at the zone-boundary point k = (0, 0.5, 0), to within 0.01 eV. Here k is in the reciprocal axes of the conventional cell.", "Its Ce comes out tetravalent, with no moment, which is doubtful in a compound without N, O, F or Cl: in our tests Ce was trivalent in all 30 such compounds that had a gap and a measured structure, though most of their formulas ask for that. So the real crystal, if it exists, may have moments on Ce, and then a narrower gap or none, whatever the method's usual error."]}, "run_times": {"relaxation_and_ground_state": ["The learned potential PET-MAD, first guess at the structure, which DFT may not use (8 atoms): 12 s on 4 vCPUs (AMD EPYC).", "r²SCAN+rVV10 single point, 3 runs (8 atoms): from 13 s (54 k-points) to 27 s (144 k-points) on 4 vCPUs (Intel Xeon), summing to 56 s.", "r²SCAN+rVV10 single point (8 atoms, 192 k-points): 10 s on 16 vCPUs (Intel Xeon).", "r²SCAN+rVV10 relaxation (8 atoms, 80 k-points, 4 steps): 8 s on 16 vCPUs (Intel Xeon).", "r²SCAN+rVV10 single point with band energies, 2 runs (8 atoms, 96 k-points): 8 s (bands at 51 k-points) and 9 s (bands at 163 k-points) on 16 vCPUs (Intel Xeon).", "r²SCAN+rVV10 single point with band energies (8 atoms, 96 k-points, bands at 22 k-points): 25 s on 4 vCPUs (Intel Xeon).", "r²SCAN+rVV10+SOC single point with band energies, 2 runs (8 atoms, 54 k-points): 11 s (with a search for the band edges over many further k-points) and 15 s (bands at 13 k-points) on 16 vCPUs (Intel Xeon).", "Together these used 22 vCPU-minutes."]}}